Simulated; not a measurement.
{"formula": "CdC10N2H8I2", "space_group": "Cmmm", "property": "electronic permittivity and Born charges", "method": {"name": "HSE06 perturbation theory, with the ions held, on the structure from r²SCAN+rVV10", "program": "dft", "known_error": "In our tests of HSE06 on 19 crystals without moments, the electronic permittivity was typically 2% from the measured one, and at worst 35% too low, but no tested crystal was molecular or hydrogen-bonded."}, "notes": ["The indices and the reflectance, at normal incidence, hold well below the gap and above the vibrations, and the polarisability is by Clausius and Mossotti's relation. A single permittivity is a mean over directions, and the single index and the reflectance follow from the mean electronic permittivity. The principal indices are listed lowest first, and the birefringence is their spread.", "Tensors have x along a and y in the plane of a and b, and a Born tensor is that of the atom at its site's listed position, with a row for each direction of the field. An element's sites are numbered in the structure's order.", "The structure's stability wasn't tested in HSE06.", "The values leave out spin–orbit coupling.", "The remaining notes are on the crystal's structure and ground state.", "The gap in r²SCAN+rVV10 is typically 20 to 30% too narrow, by our tests.", "With spin–orbit coupling a gap in r²SCAN+rVV10 is usually too narrow, so it needn't be nearer the real one than the gap without."], "structure": {"cell": {"a": 11.78, "b": 13.044, "c": 4.134}, "sites": [["N", "4g", 0.1993, 0, 0], ["H", "8p", 0.0841, 0.3344, 0], ["H", "8p", 0.2077, 0.1576, 0], ["Cd", "2a", 0, 0, 0], ["C", "4g", 0.4373, 0, 0], ["C", "8p", 0.1249, 0.4087, 0], ["C", "8p", 0.2422, 0.4122, 0], ["I", "4j", 0, 0.1659, 0.5]], "relaxed_in": "r²SCAN+rVV10", "starting_structure": "a measured one from the Crystallography Open Database"}, "values": {"electronic_permittivity": 3.35, "refractive_index": 1.83, "principal_refractive_indices": [1.702, 1.838, 1.94], "birefringence": 0.239, "reflectance_below_the_gap": 0.086, "electronic_polarisability_Å3_per_formula_unit": 33.3, "electronic_permittivity_tensor": [[3.76, 0, 0], [0, 3.38, 0], [0, 0, 2.9]], "born_charges_e": [{"site": "N", "mean": -0.87, "tensor": [[-1.5, 0, 0], [0, -0.55, 0], [0, 0, -0.54]]}, {"site": "H1", "mean": 0.16, "tensor": [[0.07, -0.02, 0], [-0.01, 0.15, 0], [0, 0, 0.25]]}, {"site": "H2", "mean": 0.12, "tensor": [[0.15, 0.05, 0], [0.07, 0.03, 0], [0, 0, 0.19]]}, {"site": "Cd", "mean": 2.66, "tensor": [[2.76, 0, 0], [0, 2.28, 0], [0, 0, 2.96]]}, {"site": "C1", "mean": 0.3, "tensor": [[0.62, 0, 0], [0, 0.26, 0], [0, 0, 0.04]]}, {"site": "C2", "mean": -0.3, "tensor": [[-0.68, 0.12, 0], [0.47, -0.09, 0], [0, 0, -0.13]]}, {"site": "C3", "mean": 0.23, "tensor": [[0.59, 0.18, 0], [-0.44, 0.13, 0], [0, 0, -0.01]]}, {"site": "I", "mean": -1.2, "tensor": [[-0.75, 0, 0], [0, -1.29, 0], [0, 0, -1.56]]}]}, "ground_state": {"method": "r²SCAN+rVV10", "program": "dft", "energy_above_hull_meV_per_atom": 194, "magnetic_order": "none"}, "notes_on_the_results": {"notes": ["Light that passes straight through the layers has indices of 1.702 and 1.940, which differ by 0.239."]}, "run_times": {"this_property": ["HSE06 single point (23 atoms, 12 k-points): 11 s on 16 vCPUs (AMD EPYC).", "HSE06 DFPT permittivity and Born charges with their ground state (23 atoms, 12 k-points, further k-points of its own for the field's response): 2.1 min on 16 vCPUs (AMD EPYC).", "Together these used 36 vCPU-minutes."]}}